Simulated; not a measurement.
{"fragment": "OH", "formula": "HO", "covered_by": "(MeCp)*, 3 in the cell, or 1.7 a nm²", "abbreviations": {"MeCp": "methylcyclopentadienyl, C6H7"}, "face": "Rh(211)", "about": "Part of a network of reactions for the thermal atomic layer deposition of Rh on itself. The slab was cut from the crystal at rev-vdW-DF2's lattice (a = 3.811 Å), and is 8.4 Å thick, with its lowest 50% of atoms held. It has (111) terraces three atoms wide, between (100) steps. In rev-vdW-DF2's tests of this slab with Cl, CO and an adatom, a finer k-mesh than the energies' moved an energy of adsorption by up to 0.02 eV (1.3%), a wider cell (where the site was the same) by 0.006 eV (0.4%), and more held layers by 0.03 eV (1.7%), where the percentages are of those energies' mean size. The clean slab has no moment in rev-vdW-DF2, but r²SCAN+rVV10 has a magnetic state that is 2 meV an atom lower, which isn't used.", "method": "Plane-wave PAW DFT in our DFT code. rev-vdW-DF2 made the structures and vibrations, from starts that learned potentials proposed, and r²SCAN+rVV10, optB88-vdW and RPBE are single points on those structures. optB88-vdW is close kin to rev-vdW-DF2, so their agreement shows little. RPBE has no dispersion, so it binds large fragments too weakly, to the slab and to each other. A star marks what is adsorbed. Energies are electronic, with no zero-point energy unless they say so. PET-MAD ran with D3 dispersion. The slab is Rh120, with its lowest 60 atoms held, in a cell of 1.78 nm² by 25 Å, with a dipole correction. Its k-mesh is 2×2 shifted for structures and 2×2 shifted for energies, which are extrapolated from a Gaussian smearing of 0.2 eV. Each energy had a search for lower electronic states. rev-vdW-DF2's also tested for a magnet, and the other methods have spin only where it found one. In a bond or a structure the slab's atoms are marked (s) and the layer's (l), and z is from the slab's highest atom under the layer alone. Atoms count as bonded within 1.22 times the sum of their covalent radii plus 0.1 Å, and hollows of different stacking aren't told apart. Wavenumbers are with the slab held still, so by the reduced mass the stretch of a bond to one of its atoms is too low, by up to about half where that atom is much the lighter. The layer is held still too, so the stretch of a heavy atom's bond to one of its light atoms can be several times too low. The layer's copies are spectators, and whatever the equation names is added to them. Every structure has that same count, which stay whole on the slab but are arranged anew, and its energy is taken against the layer alone, as its own search arranged it, which needn't be the lowest way. What is added can squeeze the spectators into the rest of a small cell, which can cost more than on a wide face at this coverage. Only a metal atom that is added, bare or in a complex, may bond to spectators, and not if one of its ligands is their like. Any other bond to one counts as another species, and so as another step. Whether such a layer would form, or last at a process's temperature, isn't tested here.", "the_layer_alone_in_rev-vdW-DF2": {"copies_by_their_bonds": {"C to 1 Rh (×5)": 3}}, "known_errors": ["Against 9 binding energies of H, O and small molecules on Ru, Rh and Ir, derived from measurements, the mean absolute error was 0.33 eV (29% of the mean size) in rev-vdW-DF2, 0.49 (43%) in r²SCAN+rVV10, 0.33 (29%) in optB88-vdW and 0.29 (25%) in RPBE. In rev-vdW-DF2, all of them were too strong. RPBE's error is mostly that of NH₃ and two alkanes, which it binds too weakly or not at all. In rev-vdW-DF2, 7 differences between them of over 0.2 eV (0.61 on average) were 25% off, and 100% had the right sign. So rev-vdW-DF2 missed our pass mark (0.2 eV and 25%, with differences under 50% off and 85% right in sign). Trends between faces are barely tested. No measured case had a halogen, a precursor or a large ligand, or was on Mo or a compound.", "That check is of clean faces. Among spectators only two values were checked, water's binding among O on Ru and CO's barrier to burning among O on Rh (with 0.44 of a layer, against the measured 0.5), and the mean absolute error was 0.18 eV (20% of the mean size) in rev-vdW-DF2, 0.33 (37%) in r²SCAN+rVV10, 0.18 (21%) in optB88-vdW and 0.27 (30%) in RPBE. These are too few for a pass.", "A lower arrangement may exist. A fragment that is no step's reactant has seldom had such a start.", "Of 161 random states and tops on covered faces, a search twice as long from another seed found one lower by over 0.1 eV for 29 (18%), by 1.12 eV at most, and only a higher one for 25. It found one for 1 of the 2 that had none.", "In 14 random cases with no spin in the narrower cells, VASP's r²SCAN+rVV10 gave the saddles' heights over their two ends within 0.008 eV of this program's on average (1.0% of their mean size), and 0.04 eV at worst."], "search": "The learned potential PET-MAD relaxed 66 starts, and then 32 changes to the lowest. Some were set aside, as it bonded to a spectator (6 starts); a spectator broke up (2 starts). Another learned potential relaxed the lowest again. DFT relaxed 4 of the proposed structures.", "reaction": "H2O(g) → OH* + 0.5 H2(g)", "its_energy_eV": {"covered": {"rev-vdW-DF2": -0.62, "r²SCAN+rVV10": -0.74, "optB88-vdW": -0.67, "RPBE": -0.27, "range": "0.47 eV, 82% of their mean size (0.12 eV without RPBE)", "signs": "agree"}, "clean": {"rev-vdW-DF2": -0.58, "r²SCAN+rVV10": -0.7, "optB88-vdW": -0.62, "RPBE": -0.2}}, "rise_from_the_clean_face_eV": {"rev-vdW-DF2": -0.04, "r²SCAN+rVV10": -0.04, "optB88-vdW": -0.05, "RPBE": -0.07, "range": "0.03 eV, of values near zero (0.01 eV without RPBE)", "signs": "agree"}, "in_rev-vdW-DF2": {"bonded": "O to 2 Rh", "bonded_on_the_clean_face": "O to 2 Rh", "bonds_to_the_slab_Å": {"O1–Rh(s)": [2.09, 2.09]}, "own_bonds_Å": {"O1–H2": 0.98}, "bader_charge_e": -0.46, "bader_charges_e": {"O1": -0.99, "H2": 0.54}, "work_function_eV": {"the_layer_alone": 4.05, "with_it": 4.07}, "wavenumbers_cm-1": "75 275 407 669 708 3581", "to_the_nearest_spectators_Å": ["O1–H(l) 2.90", "H2–H(l) 3.25", "H2–H(l) 4.52"], "structure_Å": "O1 0.00 0.00 1.48; H2 0.96 0.20 1.55; Rh(s) -0.21 -1.43 -0.02; Rh(s) -0.75 1.22 -0.04; H(l) -2.03 1.81 2.49; H(l) 3.41 -1.92 1.78; H(l) 1.83 4.63 1.60"}, "notes": ["Some of the clean face's values are from a cell of another width."], "run_times": ["a search for a fragment's layers with the learned potential PET-MAD (250 atoms): 10,582 s on 16 vCPUs (AMD EPYC).", "anneals by molecular dynamics, and relaxations with a learned potential, and not DFT (159 atoms): 96 s on one shared H100.", "relaxations with a learned potential, and not DFT, 2 runs (159 to 161 atoms): 2 s each on one shared H100.", "rev-vdW-DF2 relaxation of a slab in our DFT code, 8 runs (159 to 161 atoms): 344 to 1,196 s each on 16 vCPUs (AMD EPYC, Intel Xeon).", "rev-vdW-DF2 single point on a slab in our DFT code, with a search for lower electronic states, 4 runs (159 to 161 atoms): 113 to 1,054 s each on 16 vCPUs (AMD EPYC, Intel Xeon).", "a search for a fragment's poses with the learned potential PET-MAD (122 atoms): 163 s on 16 vCPUs (AMD EPYC).", "a search for a fragment's poses among spectators with the learned potential PET-MAD (161 atoms): 397 s on 16 vCPUs (AMD EPYC).", "r²SCAN+rVV10 single point on a slab in our DFT code, with a search for lower electronic states, 2 runs (159 to 161 atoms): 342 to 660 s each on 16 vCPUs (AMD EPYC, Intel Xeon).", "optB88-vdW single point on a slab in our DFT code, with a search for lower electronic states, 2 runs (159 to 161 atoms): 95 to 123 s each on 16 vCPUs (AMD EPYC).", "RPBE single point on a slab in our DFT code, with a search for lower electronic states, 2 runs (159 to 161 atoms): 127 to 156 s each on 16 vCPUs (AMD EPYC, Intel Xeon).", "rev-vdW-DF2 force constants of an adsorbate by finite differences in our DFT code (161 atoms): 893 s on 16 vCPUs (Intel Xeon)."]}